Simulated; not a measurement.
{"formula": "ScAlTeO6", "space_group": "P-31c", "property": "point defect", "of": {"defect": "Sb on Te's site"}, "method": {"name": "HSE06 supercell at one k-point, with the atoms held where r²SCAN left them after a search in PBEsol, and corrected for its size", "program": "VASP 6.6.1, with our DFT code for the band gap and the permittivities, and pydefect 0.10.1 for the correction", "known_error": "Only two deep acceptors' levels were checked, which were 0.06 and 0.13 eV deeper than measured; it binds localised holes less deeply than our study in r²SCAN, by up to 2 eV in the widest gaps."}, "notes": ["Charges from +3 to −1 were calculated, in a supercell of 72 atoms whose images lie 9.9 Å apart. There, at one mean-value k-point, away from Γ, VASP relaxed 15 defect structures with PBEsol, and then, with r²SCAN, the best at each charge that the defect held. A relaxation stops, often at its first step in the second functional, once it is predicted to gain under 4 meV more in the first or 8 meV in the second, and that gain is counted. One that runs out of steps may have up to 50 meV left. The size correction (after Kumagai and Oba) uses a static permittivity of 13.3 to 13.4 by axis.", "VASP then ran HSE06 on three of the defect's structures and on the perfect cell, with the atoms held. Those are the states that were stable in r²SCAN or might become so, and the hybrid hasn't tested any other charge. The valence-band top is the perfect cell's highest level, moved by r²SCAN's step from its k-point to the true top, and the gap of 5.3 eV is HSE06's by our DFT code. These values leave out spin–orbit coupling, which hardly changes the ground state's gap.", "Only the nearest neighbours are listed, so longer bonds may be left out.", "The remaining notes are on the crystal's structure and ground state.", "The gap in r²SCAN is typically 20 to 30% too narrow, by our tests."], "caution": "Some of these results are doubtful; see the notes after them.", "structure": {"cell": {"a": 4.957, "c": 9.149}, "sites": [["Sc", "2b", 0, 0, 0], ["Al", "2c", "1/3", "2/3", 0.25], ["Te", "2d", "2/3", "1/3", 0.25], ["O", "12i", 0.0026, 0.355, 0.1361]], "relaxed_in": "r²SCAN", "starting_structure": "a calculated one from the Alexandria database"}, "values": {"host_band_gap_eV": 5.29, "stable_charges": [0, -1], "further_charges_may_be_stable": true, "transition_levels": [{"charges": "0/-1", "above_valence_band_eV": 0.89, "below_conduction_band_eV": 4.4}]}, "ground_state": {"method": "r²SCAN", "program": "our DFT code", "energy_above_hull_meV_per_atom": 24, "magnetic_order": "none"}, "notes_on_the_results": {"notes": ["As the Fermi level rises through the gap, the defect's charge goes from 0 to −1. (0/−1) lies 0.89 eV above the valence-band top and 4.40 eV below the conduction-band bottom. No positive state was found to be stable in the gap (but no starting structure put a second hole into the first one's distortion).", "Counting from the valence-band top, the study from r²SCAN's energies, in the same gap, has (0/−1) at 1.33 eV. That study's energy at a charge of 0 isn't plain r²SCAN's, whose self-interaction tends to spread a carrier. The trapped hole's energy is taken from its orbital, as calculated in the same structure without that carrier.", "At a charge of −1, it has 6 O at 1.97 Å, where Te had 6 O at 1.92 Å. At a charge of 0, with one unpaired electron and 74% of the atoms' spin on one O, it has 6 O at 1.94 to 2.08 Å, where Te had 6 O at 1.92 Å.", "With self-interaction taken out, the study in r²SCAN traps a hole 1.33 eV from the valence-band top, at a charge of 0. Methods can differ by half an eV or more on such a carrier, even on one structure.", "At a charge of +1, r²SCAN's own state would be stable. It is left out, since this method can't put a further hole's energy on the same footing as the trapped first one's, so the defect may well turn positive.", "HSE06 often makes so wide a gap too narrow, by a few tenths of an eV or, in the widest, by over 2 eV, so levels may lie further from one edge or both than is given, and one just inside the true gap may be missed."]}, "run_times": {"this_property": ["Our DFT code, r²SCAN single point (18 atoms, 75 k-points): 7 s on 4 vCPUs (AMD EPYC).", "Our DFT code, HSE06 single point with band energies (18 atoms, 32 k-points, bands at 3 k-points): 35 s on 16 vCPUs (AMD EPYC).", "Our DFT code, r²SCAN single point with band energies (18 atoms, 144 k-points, bands at 4 k-points): 12 s on 4 vCPUs (AMD EPYC).", "Our DFT code, r²SCAN DFPT Γ-point phonons, permittivity and Born charges with their ground state (18 atoms, 75 k-points, further k-points of its own for the field's response): 35 s on 16 vCPUs (AMD EPYC).", "pydefect, finite-size charge corrections, 22 runs: 2 to 3 s each on 4 vCPUs (AMD EPYC), summing to 48 s.", "Its runs, timed or not, include those on the perfect crystal, and the semilocal search for the defect's structures."]}}